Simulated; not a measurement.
{"formula": "BaPt(BO3)2", "space_group": "R-3", "property": "elastic stiffness", "method": {"name": "r²SCAN, from the stresses under strains of about 1% with the atoms relaxed, at 0 K", "program": "dft", "known_error": "In our tests of r²SCAN on semiconductors and insulators without moments, the bulk modulus was typically 6% from the measured one (167 crystals), and the shear modulus 4%, mostly too high (57)."}, "notes": ["The constants are the independent ones, in Voigt's notation, with x along a and y in the plane of a and b.", "The first three moduli are a polycrystal's, as Hill's means of Reuss's and Voigt's bounds, and they give the sound speeds and the Debye temperature. The hydrostatic bulk modulus is a single crystal's, in the limit of zero pressure. The minimum conductivity is Cahill's estimate of what vibrations alone would carry in the same solid fully disordered, at high temperature, and isn't the crystal's.", "An elastically stable crystal can still have unstable vibrations.", "The values leave out spin–orbit coupling.", "The remaining notes are on the crystal's structure and ground state.", "In our tests on compounds of Rh, Ir, Pd, Pt or Au with oxygen or a halogen, the gap in r²SCAN was typically 30 to 50% narrower than HSE06's, which may itself be too wide."], "caution": "Some of these results are doubtful; see the notes after them.", "values": {"bulk_modulus_GPa": 120, "shear_modulus_GPa": 40.1, "young_modulus_GPa": 108, "poisson_ratio": 0.35, "elastically_stable": true, "elastic_constants_GPa": {"C11": 221, "C12": 89.5, "C13": 90.6, "C33": 131, "C44": 34.7, "C14": 19.7, "C15": -15.1}, "density_g_per_cm3": 5.97, "hydrostatic_bulk_modulus_GPa": 115, "bulk_modulus_bounds_GPa": [115, 124], "shear_modulus_bounds_GPa": [33.1, 47.2], "universal_anisotropy_index": 2.2, "bulk_over_shear_modulus": 2.98, "young_moduli_along_x_y_z_GPa": [126, 126, 78.0], "linear_compressibilities_along_x_y_z_per_TPa": [1.66, 1.66, 5.34], "longitudinal_sound_speed_km_per_s": 5.39, "transverse_sound_speed_km_per_s": 2.59, "mean_sound_speed_km_per_s": 2.91, "debye_temperature_K": 374, "minimum_lattice_thermal_conductivity_W_per_m_K": 1.1}, "structure": {"cell": {"a": 4.919, "c": 17.923}, "sites": [["Ba", "3a", 0, 0, 0], ["Pt", "3b", 0, 0, 0.5], ["B", "6c", 0, 0, 0.2252], ["O", "18f", 0.0336, 0.4142, 0.898]], "relaxed_in": "r²SCAN", "starting_structure": "a calculated one, made by putting other elements into a structure from the Materials Project or the Crystallography Open Database and relaxing it with the learned potential PET-OMat"}, "ground_state": {"method": "r²SCAN", "program": "dft", "energy_above_hull_meV_per_atom": 26, "magnetic_order": "none"}, "notes_on_the_results": {"notes": ["The crystal is so anisotropic that its polycrystal's shear modulus, and what follows from that, is only a rough guide."]}, "run_times": {"this_property": ["r²SCAN relaxation in a fixed cell for the elastic constants, 5 runs (10 atoms, 196 k-points): from 10 s (2 steps) to 49 s (5 steps) on 4 vCPUs (Intel Xeon), summing to 2.4 min."]}}